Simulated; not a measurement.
{"formula": "AuSnSe2", "space_group": "R-3m", "property": "Bader charges", "method": {"name": "r²SCAN+rVV10, with Bader's analysis of the density", "program": "our DFT code", "known_error": "In our tests on over 100 crystals, our DFT code's and VASP's mean charges of an element differed by 0.01 e in the median, and by about 0.3 e at most, in perchlorates, where our DFT code's match a calculation with all the electrons."}, "notes": ["A Bader charge is not an oxidation state: in a salt it's usually smaller, and in an alloy it also counts how the atoms share the space.", "Our own script averages the atoms' charges, and gives any maximum of the density on a bond between two like atoms of a non-metal or metalloid to those atoms.", "Electrons between the atoms, as in an electride, count as an atom's unless the density has a maximum there.", "The values leave out spin–orbit coupling."], "caution": "The crystal's structure or ground state is in some doubt; see the notes after the results.", "values": {"mean_charges_e": {"Au": 0.04, "Sn": 1.13, "Se": -0.59}, "mean_basin_volumes_Å3": {"Au": 35.4, "Sn": 20.3, "Se": 30.1}}, "structure": {"cell": {"a": 4.155, "c": 23.262}, "sites": [["Au", "3a", 0, 0, 0], ["Sn", "3b", 0, 0, 0.5], ["Se", "6c", 0, 0, 0.1022]], "relaxed_in": "r²SCAN+rVV10", "starting_structure": "a calculated one from the Alexandria database"}, "ground_state": {"method": "r²SCAN+rVV10", "program": "our DFT code", "energy_above_hull_meV_per_atom": 195, "magnetic_order": "none"}, "notes_on_the_results": {"notes": ["The remaining notes are on the crystal's structure and ground state.", "Another structure of this formula, one built by analogy with a form of AgSnSe₂, in space group R-3m too but with its atoms arranged differently, lies 75 meV per atom below the crystal."]}, "run_times": {"this_property": ["Our DFT code, r²SCAN+rVV10 single point with Bader charges (4 atoms, 2,048 k-points): 60 s on 4 vCPUs (Intel Xeon)."]}}